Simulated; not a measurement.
{"formula": "CoAs3", "space_group": "Im-3", "property": "the optical frequencies, with the atoms that move in each", "method": {"name": "lattice dynamics at Γ, starting from the crystal as relaxed in PBEsol", "program": "our DFT code", "run_in": "PBEsol", "as_run": ["Our DFT code calculated the vibrations at Γ by perturbation theory in PBEsol, for the relaxed crystal."], "in_general": "The harmonic frequencies at the zone centre of the primitive cell are calculated in the ground state's own method and magnetic order, for a metal or an insulator. They leave out the longitudinal shift, anharmonicity and the rest of the zone, so they can't show that a crystal is stable. Against 15 or more crystals' measurements, r²SCAN's and HSE06's highest frequency was typically 2 or 3% off, more if soft. Our DFT code gives the force constants, or VASP the forces on displaced atoms, from which our own scripts take them. The scripts impose the crystal's symmetry and the acoustic sum rule, and find the modes."}, "notes": ["Our DFT code calculated the vibrations at Γ by perturbation theory in PBEsol, for the relaxed crystal."], "values": {"lowest_optical_vibration_at_Γ_in_cm⁻¹": 118, "highest_vibration_at_Γ_without_the_longitudinal_shift_in_cm⁻¹": 326}, "structure": {"cell": {"a": 8.15}, "sites": [["Co", "8c", 0.25, 0.25, 0.25], ["As", "24g", 0, 0.1523, 0.3409]], "relaxed_in": "PBEsol", "starting_structure": "a measured one from the Crystallography Open Database"}, "notes_on_the_results": {"notes": ["Optical vibrations at Γ in cm⁻¹, each with the element that has the largest share of its kinetic energy: 118 (×3, 97% As), 124 (×3, 100% As), 158 (65% As), 164 (×3, 85% As), 167 (×3, 100% As), 183 (×2, 64% As), 195 (×2, 100% As), 207 (×3, 91% As), 215 (100% As), 219 (×3, 100% As), 241 (×3, 69% As), 256 (100% As), 258 (×3, 100% As), 264 (×2, 100% As), 293 (×3, 78% Co), 302 (65% Co), 308 (×3, 67% Co), 318 (×2, 64% Co), 326 (×3, 75% Co).", "Each element's frequency in cm⁻¹, if one of its atoms moved in every primitive cell, all in step, with the other atoms held, as a root mean square over sites and directions: Co 279 and As 207. The root mean square of all the frequencies at Γ, with the three acoustic ones as zero, is 227 cm⁻¹."]}, "run_times": {"this_calculation": ["Our DFT code, PBEsol DFPT Γ-point phonons with their ground state (16 atoms, 7×7×7 k-mesh): 19 min on 16 vCPUs (Intel Xeon)."]}}